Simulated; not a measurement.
{"formula": "ZnMn10N8", "space_group": "C2/m", "property": "Bader charges", "method": {"name": "r²SCAN, with Bader's analysis of the density", "program": "our DFT code", "known_error": "In our tests on over 100 crystals, our DFT code's and VASP's mean charges of an element differed by 0.01 e in the median, and by about 0.3 e at most, in perchlorates, where our DFT code's match a calculation with all the electrons."}, "notes": ["Sites are numbered by element in the order of the structure's list, and are given only where an element's atoms differ by 0.05 e or more.", "A Bader charge is not an oxidation state: in a salt it's usually smaller, and in an alloy it also counts how the atoms share the space.", "Our own script averages the atoms' charges, and gives any maximum of the density on a bond between two like atoms of a non-metal or metalloid to those atoms.", "Electrons between the atoms, as in an electride, count as an atom's unless the density has a maximum there.", "The remaining notes are on the crystal's structure and ground state.", "r²SCAN can give a metal moments that are too large, or that the real one lacks, and can choose the wrong order.", "r²SCAN's large moments on Mn made several metals' volumes over 5% too large in our tests."], "structure": {"cell": {"a": 14.785, "b": 4.161, "c": 6.634, "beta": 106.56}, "sites": [["Zn", "2a", 0, 0, 0], ["Mn", "4i", 0.0936, 0, 0.458], ["Mn", "4i", 0.1821, 0, 0.9162], ["Mn", "4i", 0.2747, 0, 0.3565], ["Mn", "4i", 0.36, 0, 0.8105], ["Mn", "4i", 0.4556, 0, 0.2767], ["N", "4i", 0.0484, 0, 0.7207], ["N", "4i", 0.1392, 0, 0.1986], ["N", "4i", 0.3203, 0, 0.0803], ["N", "4i", 0.4041, 0, 0.5483]], "relaxed_in": "r²SCAN", "starting_structure": "a calculated one from the Alexandria database"}, "values": {"mean_charges_e": {"Zn": 0.88, "Mn": 1.18, "N": -1.58}, "charges_of_unlike_sites_e": {"Mn1": 1.32, "Mn2": 1.31, "Mn3": 0.89, "Mn4": 1.07, "Mn5": 1.31}, "mean_basin_volumes_Å3": {"Zn": 10.9, "Mn": 10.0, "N": 10.6}}, "ground_state": {"method": "r²SCAN", "program": "our DFT code", "energy_above_hull_meV_per_atom": 75, "magnetic_order": "antiferromagnetic"}, "run_times": {"this_property": ["Our DFT code, r²SCAN single point with Bader charges (38 atoms, 240 k-points, spin-polarised): 2.3 min on 16 vCPUs (Intel Xeon)."]}}